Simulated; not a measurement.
{"formula": "Sr2CoRhO6", "space_group": "C2/m", "property": "plasma frequency and Fermi velocity", "method": {"name": "r²SCAN+U (U = 2.3 eV on Co)", "program": "The DFT code and BoltzTraP2 26.3.1", "known_error": "In our tests on 28 metals, its plasma frequencies missed the measured ones by 13% in the median and were mostly too high, most of all in the magnets Fe and FeSn, at 1.7 and 2.6 times the measured."}, "notes": ["BoltzTraP2 interpolated the bands from 2457 irreducible k-points. The sums over the Fermi surface are at 300 K, without spin–orbit coupling. The plasma frequency is Drude's, unscreened. All electrons are taken to have one mean free path λ, which isn't calculated. Correlations that make electrons heavier are left out.", "These figures depend on the U, and this method can leave a real Mott insulator metallic.", "These are the figures of the magnetic order that is given, and can change much with that order.", "The remaining notes are on the crystal's structure and ground state.", "r²SCAN+U can choose the wrong magnetic order, or give one to a crystal that really has none."], "caution": "The crystal's structure or ground state is in some doubt; see the notes after the results.", "values": {"plasma_frequency_eV": 1.89, "rms_fermi_velocity_1e5_m_per_s": 2.7, "resistivity_times_mean_free_path_1e-16_ohm_m2": 40.2, "lowest_plasma_frequency_eV": 1.74, "highest_plasma_frequency_eV": 2.08, "resistivity_times_mean_free_path_along_best_axis_1e-16_ohm_m2": 32.5, "resistivity_times_mean_free_path_along_worst_axis_1e-16_ohm_m2": 47.9, "spin_polarisation_of_current_percent": -100}, "structure": {"cell": {"a": 7.637, "b": 7.976, "c": 5.455, "beta": 134.11}, "sites": [["Sr", "4g", 0, 0.249, 0], ["Co", "2c", 0, 0, 0.5], ["Rh", "2d", 0, 0.5, 0.5], ["O", "4h", 0, 0.256, 0.5], ["O", "4i", 0.2112, 0, 0.4324], ["O", "4i", 0.2894, 0, 0.0105]], "relaxed_in": "r²SCAN+U (U = 2.3 eV on Co)", "starting_structure": "a calculated one from the Alexandria database"}, "ground_state": {"method": "r²SCAN+U", "program": "dft", "energy_above_hull_meV_per_atom": 0, "magnetic_order": "ferromagnetic", "kind_of_order_is_decided_in_this_method": false}, "notes_on_the_results": {"notes": ["The plasma frequency is 2.08 eV along a, 1.83 along b and 1.74 normal to the ab plane, with a root mean square of 1.89.", "The resistivity times λ is 32.5 × 10⁻¹⁶ Ω m² at 5° from a, 43.3 along b and 47.9 at 5° from the normal to the ab plane, with a harmonic mean of 40.2.", "The mean plasma frequency is 0.00 eV for the majority spin and 1.89 eV for the minority spin, which add in squares. In these sums the two spins have 0.00 and 0.22 states per eV and atom. With one relaxation time, the current's spin polarisation is 100%, in favour of the minority spin.", "The remaining notes are on the crystal's structure and ground state.", "The crystal's relaxation began in space group P-1 with 10 atoms in the primitive cell, and ended within 0.03 Å of the higher symmetry of space group C2/m.", "One structure of this formula that might lie lower, Sr₂CoRhO₆ (from our own calculations, space group P-1, with 40 atoms in its primitive cell), went uncalculated, so the energy above the hull may be too low.", "The crystal comes out as a metal with its U, which suits insulators: a U favours moments, and an order of charges or orbitals that would open a gap can be missed.", "The ground state leaves out spin–orbit coupling, which is strong on Rh, and can change or remove the moments, and with them the order and any gap."]}, "run_times": {"this_property": ["r²SCAN+U single point with band energies, 8 runs (10 atoms, 1,000 k-points, spin-polarised): from 52 s (bands at 365 k-points) to 94 s (bands at 320 k-points) on 16 vCPUs (AMD EPYC), summing to 8.3 min.", "BoltzTraP2, band interpolation and Boltzmann transport, 3 runs (10 atoms, 5 bands): from 4 s (365 irreducible k-points) to 28 s (2,457 irreducible k-points) on 4 vCPUs (AMD EPYC), summing to 36 s.", "Together these used 2.3 vCPU-hours."]}}